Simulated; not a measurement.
{"formula": "CrB2", "space_group": "P6/mmm", "property": "sound speeds, the Debye temperature, and rough estimates of the thermal conductivity", "method": {"name": "Christoffel's equation for sound, starting from the crystal as relaxed in AM05", "program": "VASP 6.6.1", "run_in": "AM05", "by_quantity": ["Debye temperature, longitudinal speed of sound, transverse speed of sound: AM05, from the elastic constants"], "in_general": "The elastic constants, from strained cells in the ground state's own method, give the speeds and the Debye temperature. Cahill's model gives the conductivity of a glass, and Slack's formula a rough one for the crystal, with no scattering calculated and the anharmonicity guessed from Poisson's ratio. In our test on 51 measured crystals, with r²SCAN's elastic constants, Slack's was typically off by a factor of 2.6, either way. The ground state's own program gives the stresses. Our own scripts fit the elastic constants to them, and apply the published formulas."}, "values": {"longitudinal_sound_speed_of_a_polycrystal_in_km/s": 9.58, "shear_sound_speed_of_a_polycrystal_in_km/s": 5.58, "Debye_mean_of_the_sound_speeds_in_km/s": 6.18, "highest_sound_speed_in_any_direction_in_km/s": 9.82, "lowest_sound_speed_in_any_direction_in_km/s": 5.31, "acoustic_impedance_of_a_polycrystal_in_MRayl": 53.2, "Debye_temperature_from_the_elastic_constants_in_K": 947, "least_lattice_thermal_conductivity_at_300_K_by_Cahill's_model_in_W/(m_K)": 1.86, "lattice_thermal_conductivity_at_300_K_by_Slack's_formula_in_W/(m_K)": null}, "structure": {"cell": {"a": 2.982, "c": 2.86}, "sites": [["Cr", "1a", 0, 0, 0], ["B", "2d", "1/3", "2/3", 0.5]], "relaxed_in": "AM05", "starting_structure": "a measured one from the Crystallography Open Database"}, "notes_on_the_results": {"notes": ["Sound, from the elastic constants by VASP's AM05: in a polycrystal 9.58 km/s lengthwise and 5.58 in shear, from a bulk modulus of 280 GPa, a shear modulus of 173 GPa and a density of 5.55 g/cm³. Its acoustic impedance is 53.2 MRayl.", "The three waves' speeds in km/s are 9.81, 5.94 and 5.37 along a; 8.68, 5.94 and 5.94 along c. Over all directions they range from 5.31 to 9.82.", "Debye temperature: 947 K, from a mean speed of 6.18 km/s, which is over the single crystal's directions and weights the slowest waves most.", "Cahill's model gives 1.86 W/(m K) at 300 K for the conductivity that its lattice would have as a glass, which is roughly the least that it could have.", "In AM05 it is a metal, whose electrons carry and scatter heat, so Slack's estimate is left out."]}, "run_times": {"this_calculation": ["The learned potential PET-OMat, finite-difference Hessian to precondition DFT's relaxation, 5 runs (6 atoms): 1 to 9 s each on 4 vCPUs (AMD EPYC), summing to 21 s.", "VASP, AM05 relaxation in a fixed cell for the elastic constants, 5 runs (6 atoms, 6,348 k-points, spin-polarised): from 85 s (1 step) to 31 min (3 steps) on 16 vCPUs, summing to 66 min.", "Together these used 18 vCPU-hours."]}}